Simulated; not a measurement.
{"formula": "Ba2AlSbTe5", "space_group": "Cmc2_1", "property": "orbital make-up of the electronic states", "method": {"name": "r²SCAN+rVV10, with Löwdin's projections of the states", "program": "our DFT code", "known_error": "In our tests on 61 crystals, our DFT code and VASP agreed within 0.05 eV on a centre and 1 point on a share nine times in ten, but another choice of orbitals often changes a share by 10 to 60% of itself, and typically moves a centre by 0.1 eV, or by 0.3 for an early metal's d and 0.7 for a metal's p."}, "notes": ["Our DFT code projects the states on free atoms' orbitals, made orthogonal by Löwdin's method, and our own script averages over energy, so counts and shares are approximate.", "A shell's centre is the mean energy of the middle 80% of its filled states, over all its element's atoms, and its marks are the means around their 10% and 90% points. Its count includes its share of the bonds, so a formally empty shell has one too.", "Energies are from the valence-band top, and states are counted down to −17 eV. A shell may have gaps between its marks, so its centre is a mean and needn't be a level. Weight in a distant band can pull a mark far out, and the centre too.", "The shares of the highest filled and the lowest empty state are means over any states that are degenerate with them. Those within 0.3 eV can differ, since a flatter band nearby can outweigh that state.", "The rest of the states lies in shells that aren't named, such as most elements' outer s, or in no orbital, as between the atoms. Most metals' empty p shells aren't projected on, so their neighbours' counts and shares take in part of that weight.", "The empty d shell of Ba is projected on for the shares, and not for the counts.", "The d shell of Ba is wide enough to take in part of the neighbours' states, so its weight in the filled states can be too high.", "These states are calculated without spin–orbit coupling, which would split Ba 5p, Sb 5p and Te 5p.", "The remaining notes are on the crystal's structure and ground state.", "The gap in r²SCAN+rVV10 is typically 20 to 30% too narrow, by our tests."], "caution": "The crystal's structure or ground state is in some doubt; see the notes after the results.", "structure": {"cell": {"a": 4.49, "b": 20.324, "c": 13.985}, "sites": [["Ba", "4a", 0, 0.1127, 0], ["Ba", "4a", 0, 0.1277, 0.3718], ["Al", "4a", 0, 0.4361, 0.2507], ["Sb", "4a", 0, 0.2118, 0.6608], ["Te", "4a", 0, 0.0452, 0.645], ["Te", "4a", 0, 0.2836, 0.0169], ["Te", "4a", 0, 0.3132, 0.3168], ["Te", "4a", 0, 0.3523, 0.684], ["Te", "4a", 0, 0.5022, 0.4087]], "relaxed_in": "r²SCAN+rVV10", "starting_structure": "a calculated one from the Alexandria database"}, "values": {"filled_shells": {"Ba 5p": {"electrons_per_atom": 6.0, "centre_eV": -13.16, "lower_mark_eV": -13.4, "upper_mark_eV": -12.5}, "Al 3p": {"electrons_per_atom": 1.8, "centre_eV": null, "lower_mark_eV": null, "upper_mark_eV": -1.6}, "Sb 5s": {"electrons_per_atom": 1.9, "centre_eV": -8.46, "lower_mark_eV": -11.8, "upper_mark_eV": -1.1}, "Sb 5p": {"electrons_per_atom": 2.6, "centre_eV": null, "lower_mark_eV": null, "upper_mark_eV": -1.8}, "Te 5s": {"electrons_per_atom": 1.8, "centre_eV": -10.52, "lower_mark_eV": -11.7, "upper_mark_eV": -7.8}, "Te 5p": {"electrons_per_atom": 4.8, "centre_eV": -1.93, "lower_mark_eV": -4.2, "upper_mark_eV": -0.7}}, "shares_within_0.3_eV_of_the_valence_band_top_percent": {"Te 5p": 74, "Sb 5s": 13, "Ba 5d": 4, "Sb 5p": 4, "Al 3p": 2, "Te 5s": 1, "the rest": 3}, "shares_within_0.3_eV_of_the_conduction_band_bottom_percent": {"Sb 5p": 34, "Te 5p": 24, "Ba 5d": 9, "Te 5s": 9, "Al 3p": 6, "the rest": 18}, "shares_of_the_highest_filled_state_percent": {"Te 5p": 74, "Sb 5s": 14, "Sb 5p": 4, "Ba 5d": 3, "Al 3p": 2, "Te 5s": 1, "the rest": 2}, "shares_of_the_lowest_empty_state_percent": {"Te 5p": 20, "Al 3p": 16, "Sb 5p": 12, "Te 5s": 10, "Ba 5d": 6, "the rest": 36}}, "ground_state": {"method": "r²SCAN+rVV10", "program": "our DFT code", "energy_above_hull_meV_per_atom": 20, "magnetic_order": "none"}, "notes_on_the_results": {"notes": ["Part of Al 3p lies far down, among the s bands, which pull its lower mark down to −10.9 eV, and can pull its centre too, which comes out at −4.85 eV, so neither is given as a value.", "Part of Sb 5p lies far down, among the s bands, which pull its lower mark down to −8.9 eV, and can pull its centre too, which comes out at −3.70 eV, so neither is given as a value.", "The highest energy at which Ba 5p holds most of the states is −12.97 eV, and the next band begins 0.75 eV above that.", "The remaining notes are on the crystal's structure and ground state.", "The crystal lies 20 meV per atom above another structure of this formula, one built by analogy with a form of Ba₂GaSbTe₅, in space group Pnma."]}, "run_times": {"this_property": ["Our DFT code, r²SCAN+rVV10 single point with density of states, 2 runs (18 atoms, 108 k-points, 676-point k-mesh for the density of states): 3.5 to 4.0 min each on 16 vCPUs (AMD EPYC).", "Of these, the runs added for the analysis of the shells (methods run: r²SCAN+rVV10) used 57 vCPU-minutes.", "Of these, the runs added for the analysis of the band edges (methods run: r²SCAN+rVV10) used 65 vCPU-minutes.", "A calculation may also rest on runs that weren't added for it."]}}